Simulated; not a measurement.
{"formula": "Sr2MnPt4Ge3", "space_group": "P-4m2", "property": "plasma frequency and Fermi velocity", "method": {"name": "r²SCAN", "program": "The DFT code and BoltzTraP2 26.3.1", "known_error": "In our tests on 28 metals, its plasma frequencies missed the measured ones by 13% in the median and were mostly too high, most of all in the magnets Fe and FeSn, at 1.7 and 2.6 times the measured."}, "notes": ["BoltzTraP2 interpolated the bands from 161 irreducible k-points. The sums over the Fermi surface are at 300 K, without spin–orbit coupling. The plasma frequency is Drude's, unscreened. All electrons are taken to have one mean free path λ, which isn't calculated. Correlations that make electrons heavier are left out.", "These are the figures of the magnetic order that is given, and can change much with that order.", "The remaining notes are on the crystal's structure and ground state.", "r²SCAN can give a metal moments that are too large, or that the real one lacks, and can choose the wrong order."], "values": {"plasma_frequency_eV": 3.21, "rms_fermi_velocity_1e5_m_per_s": 4.36, "resistivity_times_mean_free_path_1e-16_ohm_m2": 22.6, "lowest_plasma_frequency_eV": 1.34, "highest_plasma_frequency_eV": 3.81, "resistivity_times_mean_free_path_along_best_axis_1e-16_ohm_m2": 16.4, "resistivity_times_mean_free_path_along_worst_axis_1e-16_ohm_m2": 90.9}, "structure": {"cell": {"a": 4.392, "c": 10.221}, "sites": [["Sr", "2g", 0, 0.5, 0.2516], ["Mn", "1a", 0, 0, 0], ["Pt", "1c", 0.5, 0.5, 0.5], ["Pt", "1d", 0, 0, 0.5], ["Pt", "2g", 0, 0.5, 0.8699], ["Ge", "1b", 0.5, 0.5, 0], ["Ge", "2g", 0, 0.5, 0.6258]], "relaxed_in": "r²SCAN", "starting_structure": "a calculated one from the Alexandria database"}, "ground_state": {"method": "r²SCAN", "program": "dft", "energy_above_hull_meV_per_atom": 42, "magnetic_order": "antiferromagnetic"}, "notes_on_the_results": {"notes": ["The plasma frequency is 3.81 eV in the ab plane and 1.34 along c, with a root mean square of 3.21. On their own k-mesh, these sums have 0.41 states per eV and atom at the Fermi level.", "The resistivity times λ is 16.4 × 10⁻¹⁶ Ω m² in the ab plane and 90.9 along c, with a harmonic mean of 22.6."]}, "run_times": {"this_property": ["r²SCAN single point with band energies, 5 runs (20 atoms, 243 k-points, spin-polarised): from 53 s (bands at 30 k-points) to 4.8 min (bands at 320 k-points) on 16 vCPUs (AMD EPYC), summing to 14 min.", "BoltzTraP2, band interpolation and Boltzmann transport, 3 runs (20 atoms, 18 bands): from 3 s (30 irreducible k-points) to 5 s (161 irreducible k-points) on 4 vCPUs (AMD EPYC), summing to 12 s.", "Together these used 3.6 vCPU-hours."]}}